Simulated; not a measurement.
{"formula": "BaLaIn", "space_group": "P4/nmm", "property": "relaxed structure and formation energy", "method": {"name": "r²SCAN", "program": "dft", "known_error": "On alloys and other crystals with few anions or none in our tests, it missed measured formation enthalpies by 0.05 eV per atom and volumes by 1.5% on average. Its competing phases and elements may have used any of our builds. Put on one zero, their energies agreed within 0.13 meV per atom in nine of ten, but about one magnetic run in fifty ended in another state."}, "notes": ["A learned potential took the relaxation's first steps, and DFT finished it. No distortion of lower symmetry was looked for, except any that an order of spins or orbitals brings, so the crystal may be unstable against one.", "The hull is built from a list of measured and predicted phases of these elements, in the same method. Most of those were relaxed by a learned potential and then loosely by DFT, which in a few left the potential's cell as it was.", "The states at the Fermi level are averaged over about 0.1 eV.", "The formation energy is relative to bcc Ba, double hcp La and tetragonal In.", "Our list of phases has no other structure of this formula, so none was compared."], "caution": "Some of these results are doubtful; see the notes after them.", "values": {"formation_energy_eV_per_atom": -0.457, "energy_above_hull_meV_per_atom": 21, "cohesive_energy_eV_per_atom": 3.25, "band_gap_eV": 0.0, "states_at_fermi_level_per_eV_per_atom": 0.51, "unenhanced_sommerfeld_coefficient_mJ_per_K2_per_mol_of_atoms": 1.19, "density_g_per_cm3": 5.25, "volume_Å3_per_atom": 41.23, "magnetic_order": "ferromagnetic", "kind_of_order_is_decided_in_this_method": false, "net_moment_μB_per_formula_unit": 0.17, "dimensions_of_bonding": 3, "is_polar": false, "nearest_neighbours_Å": {"La–In": 3.33, "Ba–In": 3.51}, "neighbours": {"Ba": "5 In (1 at 3.51 and 4 at 3.96 Å), 4 La at 4.13 Å and 4 Ba at 4.45 Å", "La": "4 In at 3.33 Å, 4 La at 3.79 Å and 4 Ba at 4.13 Å [distorted cuboctahedron]", "In": "4 La at 3.33 Å and 5 Ba (1 at 3.51 and 4 at 3.96 Å)"}, "lowest_mixture_of_other_formulas": [{"formula": "La5In3", "space_group": "I4/mcm", "share_of_atoms": 0.524, "formation_energy_eV_per_atom": -0.547, "structure_is_by_analogy": true}, {"formula": "Ba28In11", "space_group": "Imm2", "share_of_atoms": 0.464, "formation_energy_eV_per_atom": -0.395, "structure_is_by_analogy": true}, {"formula": "LaIn", "space_group": "I4/mmm", "share_of_atoms": 0.012, "formation_energy_eV_per_atom": -0.66, "structure_is_from": "our own calculations"}], "energy_above_that_mixture_meV_per_atom": 21}, "structure": {"origin_choice": 2, "cell": {"a": 5.358, "c": 8.618}, "sites": [["Ba", "2c", 0.25, 0.25, 0.3641], ["La", "2a", 0.75, 0.25, 0], ["In", "2c", 0.25, 0.25, 0.7708]], "relaxed_in": "r²SCAN", "before_relaxation": {"source": "a calculated one from the Alexandria database", "space_group": "P4/nmm", "origin_choice": 2, "cell": {"a": 5.311, "c": 8.692}, "sites": [["Ba", "2c", 0.25, 0.25, 0.3627], ["La", "2a", 0.75, 0.25, 0], ["In", "2c", 0.25, 0.25, 0.7681]]}}, "notes_on_the_results": {"notes": ["The relaxed crystal is itself among the listed phases, one from Alexandria.", "The magnetic order is undecided, since the lowest states are too close to rank with confidence. DFT often gives a metal weak moments that the real one lacks, so this one's may not be real."]}, "run_times": {"relaxation_and_ground_state": ["The learned potential PET-MAD, first guess at the structure, which DFT may not use (6 atoms): 12 s on 4 vCPUs (AMD EPYC).", "r²SCAN single point, 10 runs: from 7 s (6 atoms, 128 k-points, light settings) to 27 s (6 atoms, 128 k-points, spin-polarised, light settings) on 4 vCPUs (AMD EPYC), summing to 2.9 min.", "r²SCAN relaxation, 5 runs (6 atoms, 6 steps): from 15 s (384 k-points) to 50 s (384 k-points, spin-polarised) on 16 vCPUs (AMD EPYC), summing to 2.6 min.", "r²SCAN single point with band energies (6 atoms, 384 k-points, bands at 108 k-points, spin-polarised): 20 s on 16 vCPUs (AMD EPYC).", "Together these used 59 vCPU-minutes."]}}